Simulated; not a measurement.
{"material": "amorphous Al₇₆Mg₂₄ oxide", "family": "amorphous high-κ oxides", "design": {"base": "Al", "second": "Mg", "second_percent": 24, "third": null, "third_percent": 0, "fourth": null, "fourth_percent": 0, "nitrogen": 0}, "nominal_atomic_percent": {"Al": 31.93, "Mg": 10.08, "O": 57.98}, "method": "One cell of this glass, which learned potentials quenched from the melt and DFT then relaxed. One cell's values scatter about the glass's. Springs kept the hot anions from pairing. So fast a quench leaves more disorder than a real glass has, and the composition may really crystallise or unmix. VASP then calculated the cells in r²SCAN+rVV10 at one k-point, without spin. A cell counts as relaxed if no force is over 0.15 eV/Å. A learned potential proposes how the ions follow a strain or a field, and directions in which it slides are pinned. That can leave one cell's modulus a fifth too high. The moduli are Voigt's averages, an upper bound. Neighbours are counted within 1.32 times the cation's usual distance to its three nearest anions, and their means are over the cations. The mean bond length averages each kind of bond's median. The formation energy is from the elements' crystals and molecules, whose runs had their own cutoff and k-meshes, with no correction. The electrons' responses are plain r²SCAN's. The spectrum is of independent electrons on a finer mesh, with the empty bands raised by HSE06's shift. Tauc's line is fitted where α is 30,000 to 200,000 per cm, and no gap is given where it ends well below the cells' lowest transitions. The index is at 633 nm, from ε∞ in a finite field, with that spectrum's dispersion.", "check_against_measurements": {"summary": "Against measurements on dense films and bulk glasses of oxides and oxynitrides, this method's mean error, and its root-mean-square error in a change, were: density 1% low and 5% (45 cases); Young's modulus 18% low and 21% (29 cases); index 1% high and 3% (34 cases); dielectric constant κ 3% low and 37% (76 cases); Tauc gap 13% low and 23% (31 cases, and 1 with no value). Over amorphous materials of all sorts, they were 1% high and 2% for 50 bond lengths, and 1% high and 13% for 53 coordination numbers. No formation energy or thermal conductivity was compared.", "properties": {"density": {"bar": "met", "least_change_taken_as_resolved": "12%"}, "Young's modulus": {"bar": "missed, with an error in a change of 21% (23% among films), against a bar of 11% and 64% for predicting no change", "least_change_taken_as_resolved": "26%"}, "refractive index": {"bar": "missed, with an error in a change of 4.1% among films, against a bar of 3.5% and 19% for predicting no change", "least_change_taken_as_resolved": "7%"}, "dielectric constant κ": {"bar": "missed, with an error in a change of 37% (45% among films), against a bar of 15% and 90% for predicting no change", "least_change_taken_as_resolved": "57%"}, "Tauc gap": {"bar": "missed, with an error in a change of 23%, against a bar of 9% and 39% for predicting no change", "least_change_taken_as_resolved": "26%"}, "mean bond length": {"bar": "missed, with an error in a change of 2.7% among films, against a bar of 2% and 22% for predicting no change", "least_change_taken_as_resolved": "4%"}, "mean coordination number": {"bar": "missed, with an error in a change of 13% (15% among films), against a bar of 10% and 69% for predicting no change", "least_change_taken_as_resolved": "17%"}}}, "atoms_in_the_cell": {"Al": 32, "Mg": 10, "O": 58}, "density_g_per_cm3": 3.066, "youngs_modulus_gpa": 150.71, "mean_coordination": 4.571, "mean_bond_length_angstrom": 1.873, "formation_energy_ev_per_atom": -3.158, "bulk_modulus_gpa": 111.254, "shear_modulus_gpa": 59.138, "failures": [], "structure_from_the_learned_potential": {"cubic_cell_side_angstrom": 10.335, "positions_angstrom": {"Al": [[7.489, 8.411, 5.048], [2.489, 5.062, 4.824], [4.606, 4.247, 6.958], [2.24, 8.915, 3.067], [1.221, 7.995, 5.339], [0.743, 5.744, 7.416], [10.177, 8.336, 8.122], [5.143, 2.975, 0.537], [9.171, 3.115, 7.085], [10.047, 3.75, 2.081], [3.678, 1.422, 6.806], [4.231, 8.687, 5.863], [7.303, 4.084, 5.06], [4.692, 8.7, 0.757], [0.322, 8.549, 0.677], [6.942, 0.6, 1.562], [7.692, 7.243, 10.196], [5.281, 9.356, 3.258], [8.687, 1.837, 4.109], [5.045, 2.134, 3.359], [1.087, 0.956, 1.652], [6.31, 2.169, 8.088], [3.363, 1.161, 9.834], [8.12, 2.864, 10.166], [3.776, 6.698, 8.574], [3.03, 3.968, 1.856], [1.462, 2.805, 6.618], [7.877, 5.938, 7.297], [1.424, 6.074, 1.925], [9.487, 9.727, 3.322], [7.815, 10.191, 9.062], [1.94, 1.953, 3.944]], "Mg": [[8.43, 6.735, 2.476], [10.006, 4.91, 4.584], [6.424, 4.756, 2.381], [0.947, 0.347, 8.692], [5.796, 6.279, 5.302], [6.364, 0.76, 5.826], [5.291, 9.341, 8.37], [9.699, 0.122, 6.234], [5.746, 5.539, 10.166], [2.569, 4.24, 9.263]], "O": [[10.178, 5.516, 2.606], [6.713, 0.491, 7.87], [1.005, 2.569, 2.434], [7.338, 6.035, 8.959], [9.643, 6.706, 7.78], [2.127, 6.133, 8.369], [3.898, 8.719, 2.378], [7.932, 9.979, 5.555], [6.203, 3.3, 3.878], [0.935, 8.703, 9.404], [4.515, 7.267, 10.084], [9.226, 7.561, 0.653], [6.778, 3.738, 0.478], [6.916, 6.42, 1.244], [0.43, 4.041, 7.616], [1.15, 6.192, 5.617], [5.123, 2.159, 9.315], [0.613, 8.907, 6.649], [8.798, 4.7, 6.165], [6.364, 4.775, 6.527], [4.408, 7.749, 7.317], [4.586, 10.223, 6.565], [9.584, 3.299, 0.52], [7.256, 5.62, 3.992], [8.353, 8.34, 3.539], [5.23, 2.436, 6.679], [5.618, 8.291, 4.675], [10.192, 9.988, 1.659], [8.057, 0.733, 2.896], [9.009, 3.458, 3.524], [2.402, 1.523, 5.601], [4.506, 5.041, 8.617], [6.993, 8.728, 9.5], [3.424, 2.825, 3.293], [5.554, 1.698, 1.716], [1.312, 3.675, 4.968], [4.689, 4.512, 1.446], [3.298, 2.764, 0.405], [2.721, 1.009, 8.192], [4.022, 5.291, 5.586], [1.866, 4.867, 0.752], [2.984, 3.416, 7.313], [2.153, 0.374, 2.962], [10.107, 0.817, 4.357], [7.351, 7.243, 6.281], [5.296, 0.56, 4.09], [1.688, 0.789, 0.092], [2.863, 8.395, 4.817], [1.582, 7.794, 1.683], [7.927, 2.931, 8.38], [2.539, 5.393, 3.12], [7.979, 2.381, 5.69], [6.172, 9.349, 1.724], [0.571, 8.613, 3.863], [4.316, 9.997, 10.001], [9.327, 9.896, 8.298], [0.043, 1.75, 7.081], [7.786, 1.055, 0.059]]}}, "structure_relaxed_by_dft": {"cubic_cell_side_angstrom": 10.328, "positions_angstrom": {"Al": [[7.486, 8.401, 5.043], [2.481, 5.052, 4.819], [4.605, 4.245, 6.952], [2.237, 8.908, 3.064], [1.22, 7.987, 5.334], [0.735, 5.737, 7.415], [10.173, 8.333, 8.119], [5.139, 2.974, 0.537], [9.168, 3.11, 7.085], [10.037, 3.749, 2.083], [3.681, 1.42, 6.797], [4.227, 8.676, 5.863], [7.302, 4.08, 5.055], [4.696, 8.695, 0.759], [0.324, 8.546, 0.672], [6.941, 0.606, 1.564], [7.686, 7.23, 10.191], [5.272, 9.352, 3.259], [8.685, 1.835, 4.111], [5.033, 2.136, 3.364], [1.08, 0.962, 1.643], [6.305, 2.169, 8.083], [3.363, 1.163, 9.825], [8.117, 2.866, 10.153], [3.771, 6.689, 8.574], [3.027, 3.967, 1.858], [1.466, 2.8, 6.617], [7.864, 5.926, 7.292], [1.42, 6.072, 1.912], [9.486, 9.722, 3.322], [7.808, 10.183, 9.057], [1.926, 1.943, 3.942]], "Mg": [[8.418, 6.733, 2.475], [9.993, 4.914, 4.579], [6.424, 4.751, 2.378], [0.954, 0.349, 8.672], [5.792, 6.268, 5.292], [6.368, 0.76, 5.825], [5.286, 9.332, 8.366], [9.69, 0.124, 6.232], [5.74, 5.533, 10.166], [2.567, 4.233, 9.257]], "O": [[10.172, 5.509, 2.599], [6.707, 0.49, 7.865], [0.994, 2.566, 2.438], [7.332, 6.022, 8.957], [9.633, 6.706, 7.769], [2.126, 6.121, 8.356], [3.894, 8.709, 2.376], [7.931, 9.971, 5.55], [6.195, 3.299, 3.883], [0.943, 8.706, 9.395], [4.509, 7.265, 10.078], [9.226, 7.548, 0.643], [6.773, 3.738, 0.472], [6.907, 6.411, 1.246], [0.426, 4.034, 7.609], [1.142, 6.185, 5.613], [5.113, 2.16, 9.306], [0.614, 8.903, 6.643], [8.791, 4.696, 6.162], [6.359, 4.77, 6.521], [4.406, 7.74, 7.318], [4.588, 10.212, 6.565], [9.581, 3.304, 0.517], [7.266, 5.616, 3.983], [8.35, 8.338, 3.534], [5.23, 2.433, 6.669], [5.612, 8.288, 4.675], [10.184, 9.98, 1.655], [8.058, 0.738, 2.894], [9.001, 3.458, 3.527], [2.405, 1.523, 5.594], [4.507, 5.037, 8.613], [6.987, 8.719, 9.497], [3.412, 2.826, 3.294], [5.557, 1.707, 1.722], [1.303, 3.669, 4.968], [4.689, 4.511, 1.449], [3.299, 2.759, 0.415], [2.723, 1.01, 8.181], [4.018, 5.284, 5.579], [1.873, 4.865, 0.744], [2.987, 3.415, 7.308], [2.148, 0.372, 2.949], [10.113, 0.822, 4.359], [7.344, 7.231, 6.272], [5.289, 0.562, 4.094], [1.679, 0.805, 0.08], [2.864, 8.383, 4.813], [1.576, 7.794, 1.686], [7.921, 2.926, 8.372], [2.524, 5.388, 3.117], [7.981, 2.378, 5.689], [6.167, 9.352, 1.727], [0.571, 8.613, 3.863], [4.316, 9.993, 9.998], [9.318, 9.892, 8.288], [0.049, 1.743, 7.082], [7.776, 1.059, 0.055]]}}, "run_times": ["melt and quench on the learned potential PET-MAD-S 1.6 (with VASP's single points, to correct its pressure), 6 runs (100 atoms): 4,317 to 8,632 s each on 4 vCPUs (AMD EPYC).", "r²SCAN+rVV10 relaxation in VASP, 6 runs (100 atoms): 164 to 1,147 s each on 16 vCPUs (AMD EPYC, Intel Xeon).", "r²SCAN response to a field in VASP, 4 runs (100 atoms): 485 to 957 s each on 16 vCPUs (AMD EPYC, Intel Xeon).", "r²SCAN+rVV10 force constants in VASP, 4 runs (100 atoms): 424 to 649 s each on 16 vCPUs (AMD EPYC).", "r²SCAN+rVV10 elastic constants in VASP, with no result: 696 s on 16 vCPUs (Intel Xeon).", "HSE06 levels in VASP, 4 runs (100 atoms): 106 to 135 s each on 16 vCPUs (AMD EPYC).", "r²SCAN optical spectrum in VASP, 4 runs (100 atoms): 302 to 706 s each on 16 vCPUs (AMD EPYC, Intel Xeon).", "r²SCAN+rVV10 elastic constants in VASP, 5 runs (100 atoms): 629 to 870 s each on 16 vCPUs (AMD EPYC, Intel Xeon)."]}